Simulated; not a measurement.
{"formula": "AgCrF4", "space_group": "P2_1/c", "property": "refractive index and optical absorption", "method": {"name": "r²SCAN+U by independent particles, moved to HSE06's gap, without excitons, local fields, phonons or spin–orbit coupling", "program": "dft", "known_error": "We have no test on magnets, and in our tests on 54 other crystals with direct gaps over 1.2 eV, it missed the refractive index measured below the gap by 3% on average."}, "notes": ["In a magnet one shift for all transitions is crude, and those within an ion's own shell, which colour many such crystals, are missing.", "The onsets share the error of HSE06's gap. In our tests on 44 magnetic insulators of 3d metals, HSE06 missed the measured gap, mostly an edge of absorption, by 0.7 eV on average, and was usually too wide.", "The remaining notes are on the crystal's structure and ground state.", "In our tests on five chlorides and bromides, the gap in r²SCAN with a U was up to 1.5 eV too narrow. We have tested no fluoride, whose gap may be several eV too narrow.", "r²SCAN+U can choose the wrong magnetic order, or give one to a crystal that really has none."], "caution": "The crystal's structure or ground state is in some doubt; see the notes after the results.", "values": {"refractive_index_at_long_wavelengths": 1.66, "electronic_permittivity": 2.76, "refractive_index_at_589_nm": 1.68, "refractive_index_at_589_nm_by_polarisation": {"at 13° from c": 1.65, "along b": 1.67, "at 21° from a": 1.73}, "birefringence_at_long_wavelengths": 0.065, "birefringence_at_589_nm": 0.072, "abbe_number": 39, "onset_of_direct_absorption_at_1_per_μm_eV": 4.24, "onset_above_band_gap_eV": 0.74, "onset_of_direct_absorption_at_10_per_μm_eV": 5.15, "direct_absorption_at_589_nm_per_μm": 0, "efficiency_of_an_ideal_solar_cell_0.5_μm_thick_by_direct_absorption_percent": 0.1}, "structure": {"cell": {"a": 5.975, "b": 4.957, "c": 5.253, "beta": 97.3}, "sites": [["Ag", "2a", 0, 0, 0], ["Cr", "2d", 0.5, 0, 0.5], ["F", "4e", 0.2014, 0.1201, 0.4154], ["F", "4e", 0.4104, 0.8167, 0.7958]], "relaxed_in": "r²SCAN+U (U = 1 eV on Cr)", "starting_structure": "a calculated one, made by putting other elements into a structure from the Materials Project or the Crystallography Open Database and relaxing it with the learned potential PET-OMat"}, "ground_state": {"method": "r²SCAN+U", "program": "dft", "energy_above_hull_meV_per_atom": 13, "magnetic_order": "ferromagnetic", "kind_of_order_is_decided_in_this_method": false}, "notes_on_the_results": {"notes": ["Every transition is moved up by 1.61 eV, which makes the least direct gap 3.51 eV, as in HSE06. That is also its band gap, to within 0.02 eV.", "The transition across r²SCAN+U's least direct gap, at Γ, is forbidden or nearly so: its Kane energy 2|p|²/m is under 0.01 eV. No transition at that point up to 3.0 eV higher has a mean Kane energy of 1 eV.", "Direct absorption that is under 1 per μm, but can still matter in a thick piece, begins at the least direct gap of 3.51 eV.", "Some polarisation reaches 1 per μm at 4.21 eV, and at 4.45 eV all of them do, a spread of 0.24 eV. The first polarisation lies nearly perpendicular to the bc plane and the last along b, 90° apart.", "Up to 11 eV, the mean ε₂, smoothed, has peaks of 1.1 at 5.5 eV and 3.6 at 10.0 eV.", "The remaining notes are on the crystal's structure and ground state.", "The crystal's relaxation moved far from the starting structure.", "The magnetic order is undecided, since the lowest states are too close to rank with confidence.", "The gap depends on the order: in r²SCAN+U and on the same k-points, another state, with opposed spins and no net moment, has a gap that is 0.44 eV wider."]}, "run_times": {"this_property": ["HSE06 single point with band energies (12 atoms, 54 k-points, bands at 7 k-points, spin-polarised): 47 s on 16 vCPUs (AMD EPYC).", "r²SCAN+U single point with independent-particle optics, 2 runs (12 atoms, 250 k-points, spin-polarised): 28 s (1 k-point for the optics, 28 empty bands) and 4.3 min (45 empty bands) on 16 vCPUs (AMD EPYC).", "Together these used 88 vCPU-minutes."]}}